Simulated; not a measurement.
{"material": "amorphous SiO₂/largely crystalline HfO₂ with an oxide layer of 50% Ce and 50% Nb", "family": "dipole layers between amorphous silica and largely crystalline hafnia", "design": {"dopant": "Nb", "codopant": "Ce", "share": 50}, "added_cations_1e14_per_cm2": {"Ce": 3.63, "Nb": 3.63}, "method": "Learned potentials made this structure. NEP89 quenched the two films, and PET-MAD relaxed them, and then, with every mass set to 25 u, melted the middle of the stack at 5000 K, held it at 3200 K for 4.5 ps, cooled it to 1400 K in 9 ps and then to 100 K, and relaxed it. r²SCAN at 500 eV (PAW, Γ point, dipole correction) then relaxed it for up to 12 steps, towards 0.12 eV/Å. Atoms tagged 0 stayed where the potentials put them, and those tagged 2 moved as one body. The undoped stacks' and crystalline oxides' values were calculated beforehand in the DFT code, with the same PAW files. A threshold shift is the vacuum step of a blank, which is the same stack with a layer of HfO₂, less this stack's.", "check_against_measurements": "This method missed its check: for six elements, differences between mean shifts were 0.32 V off, where 0.25 was allowed and predicting no change gives 0.44. That supports a large change's direction, and not its size. The other quantities are unchecked. No measured shift was compared for Ce. No measured shift was compared for Nb.", "limits": "There is no silicon channel, gate metal or fixed charge, and the layer was put at the interface by hand. The potentials have no explicit long-range electrostatics. PET-MAD's energies favour large dipoles more than r²SCAN's do, so it probably exaggerates differences between layers. The slab's free faces can set its gap. The melt's height is fixed by an assumed volume for each oxide, which the added thickness mostly repeats.", "note": "This is one small glass. Its step scatters from glass to glass by 0.6 to 1.2 V, depending on the layer, so only the mean of many is a prediction. A state's shares are as the DFT code divides it among the atoms, and another division would give other shares.", "zero_of_the_shifts": "The blank only adds HfO₂ to HfO₂, which should shift nothing, yet its vacuum step lies 0.26 ± 0.05 V from that of the stack with no layer, for an unknown cause. So the zero of these shifts is unsure by about that much, and those from the blank were mostly more negative than the measured ones.", "threshold_shift_of_all_cells_V": {"mean": -0.477, "standard_error": 0.052, "cells": 123, "mean_from_the_stack_with_no_layer": -0.204}, "r2SCAN": {"vacuum_step_hafnia_less_silica_eV": -1.608, "slab_gap_eV": 1.42, "highest_filled_state_shares": {"O": 0.94, "Si": 0.0, "Hf": 0.06, "Nb": 0.0, "Ce": 0.0}, "lowest_empty_state_shares": {"O": 0.03, "Si": 0.0, "Hf": 0.0, "Nb": 0.0, "Ce": 0.96}, "threshold_shift_V": 0.213, "largest_force_left_eV_per_angstrom": 0.619, "dopants": {"Ce": {"effective_coordination_number": 4.53, "oxygen_bond_angstrom": 2.208, "share_of_its_oxygens_on_Si": 0.5, "share_of_its_oxygens_on_Hf": 0.35}, "Nb": {"effective_coordination_number": 4.73, "oxygen_bond_angstrom": 1.94, "share_of_its_oxygens_on_Si": 0.45, "share_of_its_oxygens_on_Hf": 0.35}}, "Si_O_Si_bridges": 37, "oxygens_on_one_Si": 22, "O_O_bonds": 0}, "structure_from_the_learned_potentials": {"cell_angstrom": [10.5, 10.5, 30.0], "elements": "O O Si O Si O O O O O Si Si O O O O O O O Si O O Si O O O O O Si O O O O Si O Si O Si O O Si O O O Si O O O Si O Si Si Si Si Si O O O O O O O O O Si Si Si Si O Si O Si O O O Hf O O O O O O O Hf Hf O O O O O Hf Hf O O O O O O Hf Hf O O Hf O Hf O O Hf Hf O Hf Hf O O Hf O Hf O O Hf O O O O O O Hf O Hf O O Hf O O O Hf O Hf Hf O O Hf Hf O O O Nb O Ce O Ce O O O O Ce O O Ce O Nb O Nb O O O Nb O O O", "tags": "11101100100001111100010011001010101110101001101101000000001100000111111121221212111222211121221111211111122112211222122221212222112211121122211211111111111111111111111111", "positions_angstrom": [[3.277, 7.39, 14.41], [10.075, 4.077, 9.157], [1.156, 0.632, 9.326], [2.556, 7.418, 8.848], [1.859, 4.872, 17.569], [5.856, 5.222, 18.726], [2.048, 0.667, 8.021], [3.734, 3.728, 6.087], [1.306, 9.635, 9.943], [0.396, 8.59, 7.803], [4.088, 7.032, 8.498], [5.14, 9.681, 6.968], [4.251, 5.845, 7.41], [4.332, 5.374, 13.056], [5.396, 5.586, 15.573], [6.971, 7.427, 14.466], [0.419, 7.259, 10.243], [1.79, 6.277, 12.376], [7.866, 5.01, 7.698], [4.957, 4.532, 6.772], [5.914, 10.472, 8.17], [8.015, 0.087, 9.701], [1.022, 4.642, 8.661], [4.654, 8.32, 7.708], [9.057, 5.326, 18.868], [6.428, 8.733, 10.258], [7.579, 8.41, 7.999], [7.849, 2.363, 8.438], [7.954, 7.388, 15.755], [9.134, 9.117, 5.926], [9.133, 2.534, 18.684], [1.551, 3.405, 7.749], [7.574, 4.361, 10.039], [1.189, 8.236, 9.151], [2.777, 2.861, 12.363], [0.853, 5.931, 11.097], [9.139, 6.347, 15.418], [7.139, 3.821, 8.518], [0.681, 1.174, 12.731], [9.204, 5.132, 5.555], [9.362, 9.085, 17.591], [6.347, 9.361, 5.893], [3.873, 10.435, 6.295], [1.779, 5.085, 10.006], [2.907, 6.064, 13.563], [7.524, 7.031, 5.812], [6.562, 6.53, 11.891], [10.18, 1.063, 8.869], [2.306, 0.413, 6.437], [1.784, 1.63, 10.4], [7.704, 5.474, 6.15], [7.001, 9.549, 8.993], [0.225, 5.644, 5.943], [2.143, 3.384, 6.207], [7.676, 8.526, 6.374], [5.615, 3.677, 7.989], [6.231, 4.824, 5.743], [2.024, 1.841, 5.704], [4.861, 6.705, 9.867], [9.022, 2.427, 10.822], [0.423, 7.21, 5.487], [0.58, 5.734, 7.537], [1.295, 9.807, 5.772], [1.266, 4.502, 5.378], [0.193, 8.676, 6.212], [5.647, 7.555, 11.022], [9.136, 4.042, 10.473], [8.758, 1.501, 9.487], [1.934, 5.342, 19.166], [5.397, 0.124, 16.398], [5.228, 9.014, 16.114], [2.097, 1.444, 11.967], [9.114, 6.848, 22.787], [8.948, 10.347, 18.559], [7.364, 9.6, 24.56], [5.616, 8.312, 24.181], [3.775, 0.199, 20.979], [2.118, 4.328, 22.597], [6.705, 0.798, 17.053], [3.868, 1.918, 24.619], [9.028, 7.892, 18.719], [5.601, 7.831, 18.868], [5.53, 2.668, 18.653], [9.12, 3.069, 24.185], [0.365, 0.484, 23.086], [5.622, 4.32, 22.6], [0.37, 1.918, 24.614], [2.175, 9.869, 15.124], [0.438, 8.879, 17.425], [7.349, 2.933, 20.465], [9.114, 8.312, 24.179], [9.107, 9.428, 20.53], [3.861, 9.602, 24.555], [7.365, 7.16, 24.607], [2.88, 8.327, 17.566], [8.106, 1.518, 14.179], [3.946, 5.301, 20.989], [5.454, 0.555, 14.807], [7.366, 5.729, 23.081], [7.353, 1.368, 19.012], [7.746, 0.388, 20.839], [2.406, 4.816, 14.494], [5.374, 9.038, 20.52], [0.856, 3.579, 17.359], [2.422, 3.963, 20.588], [3.863, 7.162, 24.607], [3.866, 4.357, 24.552], [3.985, 1.331, 19.265], [0.236, 6.558, 19.198], [0.361, 9.603, 24.551], [3.864, 5.731, 23.081], [7.272, 6.729, 19.195], [7.332, 5.478, 20.903], [7.37, 1.916, 24.622], [3.866, 0.484, 23.093], [0.367, 4.359, 24.548], [5.408, 4.061, 17.034], [5.62, 9.57, 22.602], [2.116, 6.85, 22.783], [5.62, 3.066, 24.187], [2.118, 1.598, 22.799], [4.673, 2.859, 15.674], [5.615, 6.844, 22.79], [0.274, 0.174, 20.961], [2.113, 9.574, 22.597], [9.118, 4.323, 22.597], [2.119, 3.07, 24.183], [5.619, 1.595, 22.805], [2.06, 9.43, 20.558], [0.472, 8.195, 20.326], [9.116, 1.599, 22.801], [7.367, 0.481, 23.094], [0.093, 5.561, 20.946], [2.529, 2.732, 18.89], [7.357, 8.228, 20.656], [2.115, 8.314, 24.176], [4.091, 2.777, 20.79], [5.643, 4.114, 20.466], [0.365, 5.733, 23.075], [7.37, 4.356, 24.555], [9.11, 9.574, 22.6], [0.641, 1.942, 18.622], [9.143, 3.966, 20.443], [0.366, 7.163, 24.603], [9.979, 5.062, 11.472], [3.584, 8.196, 20.547], [2.082, 9.912, 16.934], [0.477, 3.032, 20.444], [10.492, 1.403, 14.655], [7.205, 6.795, 17.076], [3.993, 9.426, 13.711], [0.748, 6.023, 17.193], [10.009, 3.36, 14.979], [4.67, 8.262, 12.111], [7.195, 3.482, 16.266], [9.314, 4.554, 16.482], [3.963, 0.494, 17.195], [5.292, 2.653, 13.287], [4.605, 7.176, 16.972], [3.401, 4.926, 17.131], [6.166, 5.827, 13.645], [8.556, 8.868, 16.208], [3.42, 3.22, 14.118], [3.104, 0.229, 12.361], [2.08, 0.235, 18.946], [0.625, 0.875, 16.847], [6.547, 2.342, 14.603], [2.238, 2.088, 14.83], [7.158, 4.36, 13.807], [5.676, 0.112, 19.336]]}, "structure_after_r2SCAN": {"cell_angstrom": [10.5, 10.5, 30.0], "elements": "O O Si O Si O O O O O Si Si O O O O O O O Si O O Si O O O O O Si O O O O Si O Si O Si O O Si O O O Si O O O Si O Si Si Si Si Si O O O O O O O O O Si Si Si Si O Si O Si O O O Hf O O O O O O O Hf Hf O O O O O Hf Hf O O O O O O Hf Hf O O Hf O Hf O O Hf Hf O Hf Hf O O Hf O Hf O O Hf O O O O O O Hf O Hf O O Hf O O O Hf O Hf Hf O O Hf Hf O O O Nb O Ce O Ce O O O O Ce O O Ce O Nb O Nb O O O Nb O O O", "tags": "11101100100001111100010011001010101110101001101101000000001100000111111121221212111222211121221111211111122112211222122221212222112211121122211211111111111111111111111111", "positions_angstrom": [[2.95, 7.518, 14.423], [10.068, 4.07, 9.144], [1.147, 0.633, 9.32], [2.556, 7.418, 8.848], [1.212, 5.104, 17.501], [5.18, 5.526, 18.72], [2.048, 0.667, 8.021], [3.734, 3.728, 6.087], [1.318, 9.639, 9.947], [0.396, 8.59, 7.803], [4.088, 7.032, 8.498], [5.14, 9.681, 6.968], [4.251, 5.845, 7.41], [3.998, 5.458, 13.065], [4.855, 5.727, 15.583], [6.234, 7.75, 14.497], [0.314, 7.27, 10.153], [1.57, 6.468, 12.329], [7.866, 5.01, 7.698], [4.957, 4.532, 6.772], [5.914, 10.472, 8.17], [8.007, 0.081, 9.72], [1.022, 4.642, 8.661], [4.654, 8.32, 7.708], [8.437, 5.564, 18.8], [6.401, 8.739, 10.269], [7.579, 8.41, 7.999], [7.849, 2.363, 8.438], [7.285, 7.792, 15.742], [9.134, 9.117, 5.926], [8.524, 2.74, 18.756], [1.551, 3.405, 7.749], [7.549, 4.363, 10.038], [1.189, 8.236, 9.151], [2.749, 2.924, 12.382], [0.73, 5.978, 11.043], [8.645, 7.018, 15.317], [7.139, 3.821, 8.518], [0.501, 1.41, 12.694], [9.204, 5.132, 5.555], [8.705, 9.393, 17.528], [6.347, 9.361, 5.893], [3.873, 10.435, 6.295], [1.723, 5.11, 10.033], [2.601, 6.198, 13.551], [7.524, 7.031, 5.812], [6.35, 6.597, 12.011], [10.165, 1.039, 8.857], [2.306, 0.413, 6.437], [1.72, 1.681, 10.383], [7.704, 5.474, 6.15], [7.001, 9.549, 8.993], [0.225, 5.644, 5.943], [2.143, 3.384, 6.207], [7.676, 8.526, 6.374], [5.615, 3.677, 7.989], [6.231, 4.824, 5.743], [2.024, 1.841, 5.704], [4.844, 6.704, 9.872], [9.005, 2.427, 10.807], [0.423, 7.21, 5.487], [0.58, 5.734, 7.537], [1.295, 9.807, 5.772], [1.266, 4.502, 5.378], [0.193, 8.676, 6.212], [5.538, 7.612, 11.03], [9.111, 4.038, 10.442], [8.751, 1.488, 9.478], [1.284, 5.565, 19.097], [4.731, 0.37, 16.387], [4.674, 9.256, 16.18], [1.952, 1.564, 11.971], [8.492, 7.043, 22.736], [8.353, 10.641, 18.53], [6.742, 9.796, 24.51], [4.994, 8.507, 24.13], [3.19, 0.423, 20.912], [1.496, 4.523, 22.546], [6.047, 1.201, 16.888], [3.246, 2.113, 24.569], [8.438, 8.168, 18.629], [5.042, 8.111, 18.758], [4.925, 2.929, 18.689], [8.498, 3.265, 24.134], [-0.257, 0.679, 23.036], [5.0, 4.515, 22.55], [-0.252, 2.113, 24.563], [1.872, 10.02, 15.108], [-0.259, 9.223, 17.141], [6.722, 3.159, 20.485], [8.492, 8.508, 24.129], [8.515, 9.665, 20.478], [3.239, 9.798, 24.504], [6.743, 7.356, 24.557], [2.239, 8.579, 17.612], [7.848, 1.798, 14.543], [3.314, 5.535, 20.933], [4.904, 0.769, 14.778], [6.744, 5.924, 23.03], [6.742, 1.671, 19.046], [7.069, 0.574, 20.799], [2.027, 4.984, 14.461], [4.818, 9.308, 20.439], [0.158, 3.855, 17.307], [1.789, 4.2, 20.535], [3.241, 7.358, 24.556], [3.244, 4.553, 24.502], [3.354, 1.581, 19.228], [-0.404, 6.764, 19.133], [-0.261, 9.799, 24.501], [3.242, 5.926, 23.03], [6.684, 6.945, 19.136], [6.719, 5.697, 20.846], [6.748, 2.111, 24.571], [3.244, 0.679, 23.042], [-0.255, 4.554, 24.498], [4.801, 4.324, 17.074], [4.998, 9.766, 22.552], [1.494, 7.046, 22.732], [4.998, 3.262, 24.137], [1.496, 1.794, 22.748], [4.115, 2.973, 15.869], [4.993, 7.04, 22.74], [-0.345, 0.384, 20.918], [1.491, 9.769, 22.546], [8.496, 4.518, 22.547], [1.497, 3.265, 24.132], [4.997, 1.79, 22.755], [1.482, 9.636, 20.494], [-0.114, 8.431, 20.2], [8.494, 1.794, 22.75], [6.745, 0.677, 23.043], [-0.518, 5.788, 20.891], [1.918, 2.996, 18.804], [6.771, 8.434, 20.582], [1.493, 8.51, 24.126], [3.441, 3.006, 20.76], [5.002, 4.355, 20.442], [-0.257, 5.928, 23.024], [6.748, 4.552, 24.505], [8.488, 9.769, 22.55], [0.028, 2.197, 18.574], [8.529, 4.196, 20.382], [-0.256, 7.358, 24.552], [9.907, 5.068, 11.455], [3.04, 8.442, 20.477], [1.465, 10.167, 16.849], [-0.113, 3.269, 20.396], [10.257, 1.944, 14.567], [6.711, 6.926, 16.999], [3.765, 9.47, 13.674], [0.164, 6.313, 17.106], [9.732, 3.952, 14.735], [4.473, 8.348, 12.024], [6.662, 3.708, 16.477], [8.714, 5.06, 16.105], [3.325, 0.737, 17.163], [5.218, 3.175, 13.662], [3.907, 7.414, 16.995], [2.777, 5.205, 17.107], [5.828, 5.964, 13.757], [7.689, 9.292, 16.271], [3.208, 3.469, 14.15], [2.884, 0.294, 12.38], [1.448, 0.479, 18.905], [0.17, 1.206, 16.741], [6.219, 2.387, 15.059], [1.89, 2.361, 14.776], [7.173, 4.889, 14.228], [5.068, 0.362, 19.19]]}, "run_times": ["melt and quench of 2 cells with the learned potential PET-MAD, 64 runs (170 atoms): 2,594 to 6,460 s each on 4 vCPUs (AMD EPYC, Intel Xeon).", "r²SCAN relaxation, 128 runs (170 atoms): 470 to 13,228 s each on 16 vCPUs (AMD EPYC, Intel Xeon).", "HSE06 single point, 4 runs (170 atoms): 803 to 1,091 s each on 16 vCPUs (AMD EPYC)."]}